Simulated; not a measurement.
{"formula": "TaRh2Cu", "space_group": "Fm-3m", "property": "orbital make-up of the electronic states", "method": {"name": "r²SCAN, with Löwdin's projections of the states", "program": "our DFT code", "known_error": "In our tests on 61 crystals, our DFT code and VASP agreed within 0.05 eV on a centre and 1 point on a share nine times in ten, but another choice of orbitals often changes a share by 10 to 60% of itself, and typically moves a centre by 0.1 eV, or by 0.3 for an early metal's d and 0.7 for a metal's p."}, "notes": ["Our DFT code projects the states on free atoms' orbitals, made orthogonal by Löwdin's method, and our own script averages over energy, so counts and shares are approximate.", "A shell's centre is the mean energy of the middle 80% of its filled states, over all its element's atoms, and its marks are the means around their 10% and 90% points. Its count includes its share of the bonds, so a formally empty shell has one too.", "Energies are from the Fermi level, and states are counted down to −12 eV, or −17 for Ta 5d. A shell may have gaps between its marks, so its centre is a mean and needn't be a level. Weight in a distant band can pull a mark far out, and the centre too.", "Densities of states are of both spins, and are converged to about 5%, except beside narrow peaks and in dips. Those at the Fermi level are averaged over about 0.1 eV, so beside a steep edge they take in its tail.", "The rest of the states lies in shells that aren't named, such as most elements' outer s, or in no orbital, as between the atoms. Most metals' empty p shells aren't projected on, so their neighbours' counts and shares take in part of that weight.", "These states are calculated without spin–orbit coupling, which would split Ta 5d."], "values": {"filled_shells": {"Ta 5d": {"electrons_per_atom": 3.7, "centre_eV": -3.74, "lower_mark_eV": -5.7, "upper_mark_eV": -1.1}, "Rh 4d": {"electrons_per_atom": 8.3, "centre_eV": -3.42, "lower_mark_eV": -5.4, "upper_mark_eV": -1.4}, "Cu 3d": {"electrons_per_atom": 9.7, "centre_eV": -2.73, "lower_mark_eV": -4.5, "upper_mark_eV": -1.5}}, "states_at_the_fermi_level_per_eV_per_atom": 0.23, "mean_states_per_eV_per_atom_in_ranges_from_the_fermi_level": {"−1.5 to 0 eV": 0.64, "−0.3 to 0 eV": 0.13, "0 to 0.3 eV": 0.36, "0 to 1.5 eV": 0.67}, "shares_at_the_fermi_level_percent": {"Rh 4d": 43, "Ta 5d": 35, "Cu 3d": 4, "the rest": 18}, "states_at_the_fermi_level_per_eV_per_atom_of_its_element": {"Ta 5d": 0.33, "Rh 4d": 0.2, "Cu 3d": 0.038}}, "structure": {"cell": {"a": 6.095}, "sites": [["Ta", "4a", 0, 0, 0], ["Rh", "8c", 0.25, 0.25, 0.25], ["Cu", "4b", 0.5, 0.5, 0.5]], "relaxed_in": "r²SCAN", "starting_structure": "a calculated one from the Open Quantum Materials Database"}, "ground_state": {"method": "r²SCAN", "program": "our DFT code", "energy_above_hull_meV_per_atom": 0, "magnetic_order": "none"}, "notes_on_the_results": {"notes": ["Within 1.5 eV of the Fermi level the density of states, per eV and atom and averaged over about 0.1 eV, is highest (1.58) at the lower end of that range. Within 1.5 eV of the Fermi level it is lowest (0.11) at −0.25 eV."]}, "run_times": {"this_property": ["Our DFT code, r²SCAN single point with density of states (4 atoms, 10×10×10 k-mesh, 19×19×19 k-mesh for the density of states): 15 s on 4 vCPUs (Intel Xeon)."]}}